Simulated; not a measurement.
{"formula": "Pt2Te3", "space_group": "R-3c", "property": "plasma frequency and Fermi velocity", "method": {"name": "r²SCAN+rVV10", "program": "The DFT code and BoltzTraP2 26.3.1", "known_error": "In our tests on 28 metals, its plasma frequencies missed the measured ones by 13% in the median and were mostly too high, most of all in the magnets Fe and FeSn, at 1.7 and 2.6 times the measured."}, "notes": ["BoltzTraP2 interpolated the bands from 670 irreducible k-points. The sums over the Fermi surface are at 300 K, without spin–orbit coupling. The plasma frequency is Drude's, unscreened. All electrons are taken to have one mean free path λ, which isn't calculated. Correlations that make electrons heavier are left out."], "structure": {"cell": {"a": 6.903, "c": 17.975}, "sites": [["Pt", "12c", 0, 0, 0.1496], ["Te", "18e", 0.2999, 0, 0.25]], "relaxed_in": "r²SCAN+rVV10", "starting_structure": "a calculated one from the Alexandria database"}, "values": {"plasma_frequency_eV": 3.73, "rms_fermi_velocity_1e5_m_per_s": 5.6, "resistivity_times_mean_free_path_1e-16_ohm_m2": 20.7, "lowest_plasma_frequency_eV": 3.68, "highest_plasma_frequency_eV": 3.75, "resistivity_times_mean_free_path_along_best_axis_1e-16_ohm_m2": 20.2, "resistivity_times_mean_free_path_along_worst_axis_1e-16_ohm_m2": 21.9}, "ground_state": {"method": "r²SCAN+rVV10", "program": "dft", "energy_above_hull_meV_per_atom": 123, "magnetic_order": "none"}, "notes_on_the_results": {"notes": ["The plasma frequency is 3.75 eV in the ab plane and 3.68 along c, with a root mean square of 3.73. On their own k-mesh, these sums have 0.42 states per eV and atom at the Fermi level.", "The resistivity times λ is 20.2 × 10⁻¹⁶ Ω m² in the ab plane and 21.9 along c, with a harmonic mean of 20.7.", "The remaining notes are on the crystal's structure and ground state.", "The crystal lies 123 meV per atom above another structure of this formula, a measured one (COD 8104023) in space group R-3m."]}, "run_times": {"this_property": ["r²SCAN+rVV10 single point with band energies, 7 runs (10 atoms, 6×6×6 k-mesh): from 8 s (bands at 44 k-points) to 25 s (bands at 320 k-points) on 16 vCPUs (AMD EPYC), summing to 2.0 min.", "BoltzTraP2, band interpolation and Boltzmann transport, 4 runs (10 atoms, 5 bands): from 3 s (44 irreducible k-points) to 6 s (670 irreducible k-points) on 4 vCPUs (Intel Xeon), summing to 17 s.", "Together these used 33 vCPU-minutes."]}}